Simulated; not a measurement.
{"formula": "MgAg12In6", "space_group": "R-3", "property": "orbital make-up of the electronic states", "method": {"name": "r²SCAN, with Löwdin's projections of the states", "program": "our DFT code", "known_error": "In our tests on 61 crystals, our DFT code and VASP agreed within 0.05 eV on a centre and 1 point on a share nine times in ten, but another choice of orbitals often changes a share by 10 to 60% of itself, and typically moves a centre by 0.1 eV, or by 0.3 for an early metal's d and 0.7 for a metal's p."}, "notes": ["Our DFT code projects the states on free atoms' orbitals, made orthogonal by Löwdin's method, and our own script averages over energy, so counts and shares are approximate.", "A shell's centre is the mean energy of the middle 80% of its filled states, over all its element's atoms, and its marks are the means around their 10% and 90% points. Its count includes its share of the bonds, so a formally empty shell has one too.", "Energies are from the Fermi level, and states are counted down to −12 eV, or −17 for In 5s and In 5p. A shell may have gaps between its marks, so its centre is a mean and needn't be a level. Weight in a distant band can pull a mark far out, and the centre too.", "Densities of states are of both spins, and are converged to about 5%, except beside narrow peaks and in dips. Those at the Fermi level are averaged over about 0.1 eV, so beside a steep edge they take in its tail.", "The rest of the states lies in shells that aren't named, such as most elements' outer s, or in no orbital, as between the atoms. Most metals' empty p shells aren't projected on, so their neighbours' counts and shares take in part of that weight.", "These states are calculated without spin–orbit coupling, which would split In 5p."], "structure": {"cell": {"a": 12.247, "c": 8.785}, "sites": [["Mg", "3a", 0, 0, 0], ["Ag", "18f", 0.0599, 0.2408, 0.0844], ["Ag", "18f", 0.0602, 0.232, 0.4177], ["In", "18f", 0.0551, 0.2193, 0.7464]], "relaxed_in": "r²SCAN", "starting_structure": "a calculated one from the Alexandria database"}, "values": {"filled_shells": {"Ag 4d": {"electrons_per_atom": 9.8, "centre_eV": -5.05, "lower_mark_eV": -6.1, "upper_mark_eV": -4.0}, "In 5s": {"electrons_per_atom": 1.4, "centre_eV": -5.61, "lower_mark_eV": -8.1, "upper_mark_eV": -1.2}, "In 5p": {"electrons_per_atom": 2.5, "centre_eV": -2.97, "lower_mark_eV": -6.4, "upper_mark_eV": -0.4}}, "states_at_the_fermi_level_per_eV_per_atom": 0.32, "mean_states_per_eV_per_atom_in_ranges_from_the_fermi_level": {"−1.5 to 0 eV": 0.34, "−0.3 to 0 eV": 0.36, "0 to 0.3 eV": 0.31, "0 to 1.5 eV": 0.25}, "shares_at_the_fermi_level_percent": {"In 5p": 57, "Ag 4d": 10, "In 5s": 9, "the rest": 24}, "states_at_the_fermi_level_per_eV_per_atom_of_its_element": {"Ag 4d": 0.05, "In 5s": 0.094, "In 5p": 0.58}}, "ground_state": {"method": "r²SCAN", "program": "our DFT code", "energy_above_hull_meV_per_atom": 51, "magnetic_order": "none"}, "notes_on_the_results": {"notes": ["Within 1.5 eV of the Fermi level the density of states, per eV and atom and averaged over about 0.1 eV, is highest (0.37) at −0.30 eV. Within 1.5 eV of the Fermi level it is lowest (0.20) at +1.00 eV."]}, "run_times": {"this_property": ["Our DFT code, r²SCAN single point with density of states (19 atoms, 6×6×6 k-mesh, 10×10×10 k-mesh for the density of states): 51 s on 16 vCPUs (AMD EPYC)."]}}